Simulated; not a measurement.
{"formula": "K2Hg3Br8", "space_group": "C2/m", "property": "spin–orbit splittings at the band edges", "method": {"name": "r²SCAN with spin–orbit coupling", "program": "dft", "known_error": "In our tests on 11 semiconductors with no atom heavier than tellurium, r²SCAN's split-off energies were typically 5% under the measured ones (in Carrier and Wei, arXiv:cond-mat/0403409), while its gaps are usually too narrow, and its spin splittings have had only one test against measurement (Sakano et al., arXiv:1205.3005)."}, "notes": ["The bands, and so the gap, were made self-consistent with spin–orbit coupling, with no atom moved.", "The crystal has an inversion, which with time reversal keeps every level twofold, so no band's spins are split.", "Coordinates of k are in the reciprocal axes of the conventional cell.", "The remaining notes are on the crystal's structure and ground state.", "The gap of a halide in r²SCAN+rVV10 is typically 25 to 35% too narrow, by our tests."], "caution": "The crystal's structure or ground state is in some doubt; see the notes after the results.", "structure": {"cell": {"a": 14.731, "b": 10.55, "c": 5.966, "beta": 103.94}, "sites": [["K", "4i", 0.2743, 0, 1.0368], ["Hg", "2a", 0, 0, 0], ["Hg", "4h", 0, 0.3042, 0.5], ["Br", "4i", 0.1195, 0, 0.37], ["Br", "4i", 0.3894, 0, 0.6202], ["Br", "8j", 0.1136, 0.2334, 0.8706]], "relaxed_in": "r²SCAN+rVV10", "starting_structure": "a calculated one from the Open Quantum Materials Database"}, "values": {"r²SCAN_gap_without_the_coupling_eV": 2.66, "r²SCAN_gap_with_the_coupling_eV": 2.64, "valence_top_at": "zone-boundary point k = (0, 0, 0.5)", "conduction_bottom_at": "Γ", "valence_spin_splitting_meV": 0, "valence_spin_splitting_coefficient_α_eV_Å": 0, "conduction_spin_splitting_meV": 0, "conduction_spin_splitting_coefficient_α_eV_Å": 0}, "ground_state": {"method": "r²SCAN+rVV10", "program": "dft", "energy_above_hull_meV_per_atom": 39, "magnetic_order": "none"}, "notes_on_the_results": {"notes": ["Without the coupling, neither edge is a threefold level that lies clear of the other bands, so no split-off energy is given.", "The remaining notes are on the crystal's structure and ground state.", "The crystal's relaxation moved far from the starting structure."]}, "run_times": {"this_property": ["r²SCAN single point, 2 runs (13 atoms): 17 s (30 k-points) and 42 s (80 k-points) on 4 vCPUs (Intel Xeon).", "r²SCAN single point with band energies (13 atoms, 30 k-points, bands at 77 k-points): 10 s on 16 vCPUs (Intel Xeon).", "r²SCAN single point with band energies (13 atoms, 30 k-points, bands at 21 k-points): 29 s on 4 vCPUs (Intel Xeon).", "r²SCAN+SOC single point with band energies (13 atoms, 30 k-points, with a search for the band edges over many further k-points): 18 s on 16 vCPUs (Intel Xeon).", "Together these used 13 vCPU-minutes."]}}